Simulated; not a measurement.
{"formula": "LaN", "space_group": "Fm-3m", "property": "lattice thermal conductivity", "of": {"temperature_K": 300}, "method": {"name": "harmonic phonons by finite displacements in r²SCAN", "program": "Our DFT code for the forces and phonopy 4.13 for the interpolation, with our own scripts for the force constants and sums", "known_error": "In our tests of r²SCAN, 11 of 136 crystals with a measured structure had an imaginary mode, and in 7 crystals whose lowest mode was at 20i to 73i cm⁻¹, VASP's lay within 9 cm⁻¹ of it."}, "notes": ["In our runs in r²SCAN the transverse optical mode of such rare-earth nitrides was soft, and imaginary in LaN, NdN and SmN, whose measured structures are cubic. Other calculations also find cubic LaN unstable at 0 K, but stable at 500 K (Chen et al., arXiv:2104.12879). So the real mode may be much stiffer at room temperature, and any value that rests on it is doubtful.", "The remaining notes are on the crystal's structure and ground state.", "A real form can lie above another if it is made at high pressure or temperature. DFT can also misrank two forms, as r²SCAN puts rutile above anatase, and hcp Co above bcc."], "caution": "Some of these results are doubtful; see the notes after them.", "values": {"conductivity_W_per_m_K": null}, "structure": {"cell": {"a": 5.305}, "sites": [["La", "4a", 0, 0, 0], ["N", "4b", 0.5, 0.5, 0.5]], "relaxed_in": "r²SCAN", "starting_structure": "a measured one from the Crystallography Open Database"}, "ground_state": {"method": "r²SCAN", "program": "our DFT code", "energy_above_hull_meV_per_atom": 12, "magnetic_order": "none"}, "notes_on_the_results": {"notes": ["No conductivity was calculated, since the Boltzmann equation needs every phonon to be real.", "With so small a gap the electrons are smeared by 0.15 eV, as a metal's are, which can put some of them across it.", "There are imaginary modes at 3 of the 8 wavevectors that were calculated. The lowest calculated mode is 196i cm⁻¹ at Γ. It has 91% of its kinetic energy on N. N moves furthest. So the crystal would distort at 0 K, unless zero-point motion prevents it. Heat can make such a structure stable, which harmonic phonons can't show.", "The remaining notes are on the crystal's structure and ground state.", "The crystal lies 12 meV per atom above another structure of this formula, one from our own calculations in space group I4mm.", "In r²SCAN, a gap as narrow as this crystal's is often half the real one, or less."]}, "run_times": {"this_property": ["Our DFT code, r²SCAN single point (2 atoms, 20×20×20 k-mesh): 7 s on 4 vCPUs (AMD EPYC).", "Our DFT code, r²SCAN single point, 11 runs: from 17 s (4 atoms, 4,000 k-points) to 89 s (8 atoms, 2,000 k-points) on 16 vCPUs (AMD EPYC), summing to 8.9 min.", "phonopy, phonon spectrum and thermal properties from given force constants (2 atoms): 2 s on 4 vCPUs (Intel Xeon).", "phonopy, phonon density of states from given force constants (2 atoms): 2 s on 4 vCPUs (Intel Xeon).", "Together these used 2.4 vCPU-hours."]}}